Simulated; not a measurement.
{"formula": "Sr2GaWO6", "space_group": "P2_1/c", "property": "surface energy and band edges", "of": {"face": "(1 0 0)", "termination": "half a plane of Ga, with O at 1.00 Å beneath it as cut"}, "method": {"name": "r²SCAN+U (U = 3 eV on W) on a slab, with HSE06 for the band edges that are marked so", "program": "dft", "known_error": "Magnets with a gap are untested, and on ten faces of other crystals ionisation energies were on average 0.8 eV too low in r²SCAN and 0.4 eV off in HSE06, and up to 1.7 and 1.1 too low. No slab in those tests had a U."}, "notes": ["The slab was started in the crystal's magnetic order, and no other was tried at the face.", "The moments are sizes, for each element's outermost atoms, however deep those lie. Each is within a sphere whose radius is about 0.4 of its atom's shortest bond, so a change in that bond at the face changes the value by that alone.", "The cut leaves half of one plane on each side, and a face that ends in a whole plane can have very different values.", "The cut breaks 22.5 Sr–O (2.64 to 3.02 Å) and 11.2 Ga–O (1.94 to 2.03 Å) bonds per nm², for the two new faces together.", "The slab is bare and stoichiometric. A learned potential (PET-OMat) chose its cut and starting positions, from which r²SCAN+U relaxed it, with its middle held. A reconstruction may have been missed.", "The values leave out spin–orbit coupling.", "The remaining notes are on the crystal's structure and ground state.", "The gap in r²SCAN+U may be too narrow, but a U on Mo or W can also open a gap in a crystal that is really a metal.", "The magnetic orders were compared without spin–orbit coupling, which is strong on W, and can change which is lowest.", "r²SCAN+U can choose the wrong magnetic order, or give one to a crystal that really has none.", "A U can give moments to a compound with one d electron that really has none, as it does the metal SrVO₃, and VO₂, whose ions really pair."], "caution": "Some of these results are doubtful; see the notes after them.", "values": {"surface_energy_J_per_m2": 0.69, "ionisation_energy_eV": 3.9, "electron_affinity_eV": 2.54, "ionisation_energy_hse06_eV": 3.7, "electron_affinity_hse06_eV": 2.28, "gap_at_face_eV": 1.36, "tensile_surface_stress_averaged_over_directions_N_per_m": 0.1, "outer_atoms_move_out_from_slab_middle_A": {"Ga": 0.04}, "moment_within_spheres_of_topmost_atoms_μB": {"W": 0.0}, "their_moment_within_spheres_in_the_crystal_μB": {"W": 0.43}}, "structure": {"cell": {"a": 5.571, "b": 5.535, "c": 9.654, "beta": 125.16}, "sites": [["Sr", "4e", 0.2486, 0.0017, 0.7494], ["Ga", "2a", 0, 0, 0], ["W", "2d", 0.5, 0, 0.5], ["O", "4e", 0.2196, 0.2514, 0.4756], ["O", "4e", 0.2403, 0.7547, 0.4801], ["O", "4e", 0.2905, -0.001, 0.2475]], "relaxed_in": "r²SCAN+U (U = 3 eV on W)", "starting_structure": "a calculated one from the Alexandria database", "slab": {"atoms": 100, "thickness_A": 22.8, "surface_cell": {"a": 5.53, "b": 9.65, "gamma": 90.0}}}, "ground_state": {"method": "r²SCAN+U", "program": "dft", "energy_above_hull_meV_per_atom": 28, "magnetic_order": "ferromagnetic"}, "notes_on_the_results": {"notes": ["In HSE06 the crystal and the slab may have their open shells in different states, so its band edges are less sure.", "In the slab's middle, the orbitals that have a U started from the crystal's own filling. Near its faces they went on from a thinner slab's, which had started from that too. The free atoms were slightly shaken. Some or all of the outer W ions ended in another filling than the crystal's. The outer ions' other fillings weren't searched, and one may lie lower.", "The remaining notes are on the crystal's structure and ground state.", "The lowest calculated mixture of competing phases rests on the fitted energy of W, with which that metal's compounds are usually off by 0.1 eV for each of its atoms, and seldom by over 0.3. Alloys and other metal-rich compounds of W are left out in r²SCAN+U, and one of them might lower the mixture."]}, "run_times": {"this_property": ["The learned potential PET-OMat, first guess at the structure, which DFT may not use (20 atoms): 12 s on 4 vCPUs (AMD EPYC).", "The learned potential PET-OMat, screening and relaxations of candidate slabs, 3 runs (at most 96 atoms): from 83 s (1 face) to 8.5 min (14 faces) on 16 vCPUs, summing to 12 min.", "r²SCAN+U relaxation in a fixed cell, 9 runs (spin-polarised): from 64 s (20 atoms, 72 k-points, 7 steps) to 13 min (100 atoms, 6 k-points, cell with vacuum, 9 steps) on 16 vCPUs (Intel Xeon), summing to 40 min.", "r²SCAN+U single point, 13 runs (spin-polarised): from 13 s (20 atoms, 72 k-points) to 10 min (100 atoms, 12 k-points, cell with vacuum) on 16 vCPUs, summing to 34 min.", "r²SCAN+U single point with band energies, 3 runs (100 atoms, 12 k-points, bands at 22 k-points, spin-polarised, cell with vacuum): 8.5 to 13 min each on 16 vCPUs (Intel Xeon), summing to 31 min.", "r²SCAN+U single point with band energies (20 atoms, 36 k-points, bands at 1 k-point, spin-polarised): 23 s on 4 vCPUs (Intel Xeon).", "HSE06 single point with band energies, 2 runs (20 atoms, 36 k-points, bands at 4 k-points, spin-polarised): 72 s to 1.7 min each on 16 vCPUs (Intel Xeon).", "PBEsol+U single point, 2 runs (20 atoms, 12 k-points, spin-polarised): 8 to 9 s each on 4 vCPUs (AMD EPYC).", "PBEsol+U search for the lowest filling of the orbitals (20 atoms, 12 k-points, spin-polarised, light settings): 2.0 min on 4 vCPUs (AMD EPYC).", "HSE06 single point, 3 runs (60 atoms, 6 k-points, spin-polarised, cell with vacuum): 67 to 75 min each on 16 vCPUs (Intel Xeon), summing to 3.5 h.", "Together these used 88 vCPU-hours.", "These runs were for 3 cuts of its faces together."]}}